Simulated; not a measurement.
{"formula": "La2Y2O", "space_group": "P4/mmm", "property": "Bader charges", "method": {"name": "r²SCAN+rVV10, with Bader's analysis of the density", "program": "our DFT code", "known_error": "In our tests on over 100 crystals, our DFT code's and VASP's mean charges of an element differed by 0.01 e in the median, and by about 0.3 e at most, in perchlorates, where our DFT code's match a calculation with all the electrons."}, "notes": ["Sites are numbered by element in the order of the structure's list, and are given only where an element's atoms differ by 0.05 e or more.", "A Bader charge is not an oxidation state: in a salt it's usually smaller, and in an alloy it also counts how the atoms share the space.", "Our own script averages the atoms' charges, and gives any maximum of the density on a bond between two like atoms of a non-metal or metalloid to those atoms.", "Electrons between the atoms, as in an electride, count as an atom's unless the density has a maximum there."], "values": {"mean_charges_e": {"La": 0.42, "Y": 0.33, "O": -1.5}, "charges_of_unlike_sites_e": {"Y1": 0.64, "Y2": 0.02}, "mean_basin_volumes_Å3": {"La": 31.2, "Y": 28.3, "O": 13.4}}, "structure": {"cell": {"a": 5.36, "c": 4.613}, "sites": [["La", "2e", 0, 0.5, 0.5], ["Y", "1a", 0, 0, 0], ["Y", "1c", 0.5, 0.5, 0], ["O", "1b", 0, 0, 0.5]], "relaxed_in": "r²SCAN+rVV10", "starting_structure": "a calculated one from the Alexandria database"}, "ground_state": {"method": "r²SCAN+rVV10", "program": "our DFT code", "energy_above_hull_meV_per_atom": 49, "magnetic_order": "none"}, "run_times": {"this_property": ["Our DFT code, r²SCAN+rVV10 single point with Bader charges (5 atoms, 686 k-points): 19 s on 4 vCPUs (AMD EPYC)."]}}